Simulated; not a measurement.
{"reaction": "SbCl2(NHtBu) → SbCl2 + NHtBu", "what": "Loss of NHtBu from (tert-butylamido)dichloroantimony as a radical, in the gas", "ligands": {"NHtBu": "tert-butylamido"}, "about": "Each species is calculated as one uncharged molecule in vacuum, in its lowest form found, whatever its form in a real solid, liquid or vapour. Molecules are chosen to fill series, and some have never been made.", "series": ["Loss of NHtBu from MCl2(NHtBu) as a radical, in the gas", "Loss of X from SbCl2X as a radical, in the gas", "Loss of NHtBu from Sb(NHtBu)Z2 as a radical, in the gas"], "method": {"program": "The DFT code, in Gaussian basis sets, with all electrons and scalar relativity (X2C).", "structures": "Shapes, conformers and spins were searched with the learned potential OrbMol-v2. The lowest few of each spin were then relaxed in PBE0-D3(BJ), which also gave the harmonic vibrations. That used x2c-TZVPPall on C and H, and the energies' basis on other atoms.", "energies": "Single points on those structures, each with a search for lower electronic states, in x2c-TZVPPall (quadruple zeta from K on) with added diffuse functions, and with no counterpoise correction. Open shells are unrestricted, and so is a singlet where that lowers it. Each species has the spin that is lowest in ωB97M-V, which is the main method. ωB97M(2) is a double hybrid.", "CCSD(T)": "On restricted Hartree–Fock orbitals, in x2c-TZVPPall, plus MP2's change on going to x2c-QZVPPall with added diffuse functions. Hf to Hg instead have cc-pwCVTZ-PP and cc-pwCVQZ-PP, with core potentials. The valence is correlated, with any shells just under it, and the rest is frozen. It isn't extrapolated to a complete basis.", "thermal_terms": "An ideal gas at 1 bar, of rigid rotors with PBE0-D3(BJ)'s unscaled harmonic vibrations. The entropy of modes under about 100 cm⁻¹ is damped by Grimme's formula. Only one conformer counts, so entropies and free energies of floppy molecules are rough. All the methods share these terms, and the spin–orbit shift.", "charges_and_bond_orders": "Intrinsic charges and spin populations come from the DFT code's own form of intrinsic atomic orbitals, and bond orders are Wiberg–Mayer indices in similar orbitals.", "spin_orbit_coupling": "Its shift is that of self-consistent two-component PBE0, in a triple-zeta basis with spin–orbit core potentials on heavy atoms. A light degenerate radical has its first-order lowering instead, and a free F, Cl or Br atom has its hydride's shift plus that lowering (an atom's from the DFT code's built-in PBE atom)."}, "check_against_measurements": "This reaction counts as unchecked, as the check had too few cases like it. On 36 measured main-group bond enthalpies (nearly all to H, halogens or alkyls, and none of them to Ga or In), ωB97M-V is off by a mean of 10 kJ/mol (3.1%), and passes the marks that were set beforehand.", "check_of_the_search": "Of 139 random reactions that were searched again, with 2.5 times the effort and other random starts, 0 of 263 species and 2 of 32 saddles came out over 4 kJ/mol lower. The largest fall in a barrier was 41 kJ/mol (13%). The reaction enthalpies moved by a mean of 0.1 kJ/mol (0.04%). That leaves out 1 whose repeat hadn't ended.", "products_less_reactants": {"enthalpy_at_298_K_kJ_per_mol": {"ωB97M-V": 262.5, "PBE0-D3(BJ)": 255.9, "r²SCAN-D4": 245.6, "ωB97M(2)": 273.7, "CCSD(T)": 267.9}, "agreement": "The 5 values agree on its sign. They span 28 kJ/mol, or 11% of ωB97M-V's.", "its_parts_kJ_per_mol": {"ωB97M-V electronic energy": 274.5, "spin–orbit shift": -1.6, "PBE0-D3(BJ) zero-point energy": -11.2, "heating to 298 K": 0.8}, "PBE0-D3(BJ)_entropy_at_298_K_J_per_mol_K": 189, "ωB97M-V_Gibbs_energy_at_1_bar_kJ_per_mol": {"298 K": 206, "500 K": 166, "700 K": 126}, "D3(BJ)_dispersion's_part_of_PBE0's_value_kJ_per_mol": 18.5}, "the_broken_bond_in_PBE0-D3(BJ)": {"ligand": "NHtBu", "distances_Å": {"Sb–N": 1.987}, "bond_order": 0.95, "relaxed_force_constant_N_per_m": 303, "ligand's_intrinsic_charge_e": -0.28, "ligand's_Bader_charge_e": -0.45, "electronic_energy_to_part_the_unrelaxed_fragments_kJ_per_mol": 274, "their_relaxation_afterwards_kJ_per_mol": {"the rest": -2, "the ligand": -6}}, "ceilings_on_the_rate": {"method": "A rough ceiling, as no path was searched: the equilibrium constant, times the rate at which the two products would rejoin if every collision of hard spheres 5 Å across did so, and at most kT/h. A barrier to rejoining, a change of spin or the need to line up makes the real rate lower, perhaps by powers of ten. It's the forward rate alone, in the high-pressure limit, so a small molecule at a reactor's pressure can be far slower, and a surface far faster. The rates aren't checked against measurements, and an error of 10 kJ/mol changes one 8-fold at 300 °C. The methods share their entropies, whose error can be tenfold too, and isn't in the spread.", "200 °C": {"log10_of_the_rate_per_s": {"ωB97M-V": -9.2, "PBE0-D3(BJ)": -8.4, "r²SCAN-D4": -7.3, "ωB97M(2)": -10.4, "CCSD(T)": -9.8}, "spread_across_methods_in_powers_of_ten": 3.1, "in_ωB97M-V": {"set_by": "the products' parting", "ΔH_kJ_per_mol": 261, "log10_of_the_prefactor_of_exp(−ΔH/RT)_per_s": 19.6}}, "300 °C": {"log10_of_the_rate_per_s": {"ωB97M-V": -4.1, "PBE0-D3(BJ)": -3.5, "r²SCAN-D4": -2.6, "ωB97M(2)": -5.1, "CCSD(T)": -4.6}, "spread_across_methods_in_powers_of_ten": 2.6, "in_ωB97M-V": {"set_by": "the products' parting", "ΔH_kJ_per_mol": 260, "log10_of_the_prefactor_of_exp(−ΔH/RT)_per_s": 19.6}}, "400 °C": {"log10_of_the_rate_per_s": {"ωB97M-V": -0.5, "PBE0-D3(BJ)": 0.0, "r²SCAN-D4": 0.8, "ωB97M(2)": -1.4, "CCSD(T)": -1.0}, "spread_across_methods_in_powers_of_ten": 2.2, "in_ωB97M-V": {"set_by": "the products' parting", "ΔH_kJ_per_mol": 258, "log10_of_the_prefactor_of_exp(−ΔH/RT)_per_s": 19.5}}}, "species": [{"species": "SbCl2(NHtBu)", "name": "(tert-butylamido)dichloroantimony", "formula": "C4H10Cl2NSb", "spin": "singlet", "starts_relaxed": {"by the learned potential": 32, "by DFT, until clearly higher": 1}, "in_PBE0-D3(BJ)": {"bonds_to_the_centre": [{"ligand": "Cl", "count": 1, "distances_Å": {"Sb–Cl": 2.389}, "bond_order": 0.75, "relaxed_force_constant_N_per_m": 172, "ligand's_intrinsic_charge_e": -0.43}, {"ligand": "Cl", "count": 1, "distances_Å": {"Sb–Cl": 2.348}, "bond_order": 0.84, "relaxed_force_constant_N_per_m": 208, "ligand's_intrinsic_charge_e": -0.38}, {"ligand": "NHtBu", "count": 1, "distances_Å": {"Sb–N": 1.987}, "bond_order": 0.95, "relaxed_force_constant_N_per_m": 303, "ligand's_intrinsic_charge_e": -0.28}], "angles_degrees": {"Cl–Sb–Cl": [97], "Cl–Sb–N": [91, 102]}, "centre's_charge_e": {"intrinsic": 1.1, "Bader": 1.62}, "dipole_moment_D": 3.56, "highest_filled_level_eV": -7.31, "orbital_gap_eV": 5.81, "zero_point_energy_kJ_per_mol": 368.3, "entropy_at_298_K_J_per_mol_K": 453, "strongest_harmonic_infrared_bands_[cm⁻¹,km/mol]": [[328, 74], [361, 59], [526, 71], [1254, 125], [3136, 62]], "atoms_Å": "Sb 0.000 0.000 0.000; Cl 1.580 0.336 -1.759; Cl -1.497 1.692 -0.640; C 0.291 -3.174 0.000; C -0.795 -2.796 -0.997; C -0.279 -2.986 -2.421; C -2.027 -3.668 -0.768; N -1.180 -1.401 -0.770; H 1.211 -2.606 -0.177; H 0.550 -4.229 -0.103; H -0.041 -3.009 1.027; H -1.049 -2.711 -3.146; H 0.595 -2.360 -2.602; H -0.007 -4.029 -2.600; H -2.830 -3.382 -1.451; H -1.795 -4.720 -0.943; H -2.393 -3.552 0.253; H -1.815 -1.046 -1.473"}}, {"species": "SbCl2", "name": "antimony dichloride", "formula": "Cl2Sb", "spin": "doublet", "⟨S²⟩_in_ωB97M-V": 0.754, "starts_relaxed": {"by the learned potential": 8, "by DFT, until clearly higher": 3}, "in_PBE0-D3(BJ)": {"bonds_to_the_centre": [{"ligand": "Cl", "count": 2, "distances_Å": {"Sb–Cl": 2.336}, "bond_order": 0.94, "relaxed_force_constant_N_per_m": 220, "ligand's_intrinsic_charge_e": -0.35}], "angles_degrees": {"Cl–Sb–Cl": [98]}, "centre's_charge_e": {"intrinsic": 0.7, "Bader": 1.08}, "centre's_intrinsic_spin_population": 0.9, "dipole_moment_D": 2.43, "highest_filled_level_eV": -6.36, "orbital_gap_eV": 3.0, "zero_point_energy_kJ_per_mol": 5.2, "entropy_at_298_K_J_per_mol_K": 310, "strongest_harmonic_infrared_bands_[cm⁻¹,km/mol]": [[126, 2], [361, 79], [379, 32]], "atoms_Å": "Sb 0.000 0.000 0.000; Cl 1.176 -1.853 0.801; Cl -2.117 -0.566 0.812"}}, {"species": "NHtBu", "name": "tert-butylaminyl radical", "formula": "C4H10N", "smiles": "CC(C)(C)[NH]", "spin": "doublet", "⟨S²⟩_in_ωB97M-V": 0.754}], "run_times": ["search over shapes, conformers and spins, with the learned potential OrbMol-v2, 3 runs (3 to 18 atoms): 16 to 107 s each on 4 vCPUs (AMD EPYC).", "PBE0-D3(BJ) relaxations and vibrations, in the DFT code (18 atoms): 269 s on 8 vCPUs (Intel Xeon).", "single points in four functionals, with PBE0's charges and bond orders, in the DFT code (18 atoms): 143 s on 8 vCPUs (AMD EPYC).", "PBE0-D3(BJ) relaxations and vibrations, in the DFT code, 2 runs (3 to 15 atoms): 48 to 115 s each on 4 vCPUs (AMD EPYC).", "single points in four functionals, with PBE0's charges and bond orders, in the DFT code, 2 runs (3 to 15 atoms): 29 to 65 s each on 4 vCPUs (AMD EPYC).", "PBE0 single points without and with spin–orbit coupling, in the DFT code (18 atoms): 23 s on 8 vCPUs (AMD EPYC).", "CCSD(T) in a triple-zeta basis, and MP2 in a quadruple-zeta one, in the DFT code (18 atoms): 289 s on 32 vCPUs (AMD EPYC).", "PBE0 single points without and with spin–orbit coupling, in the DFT code, 2 runs (3 to 15 atoms): 18 to 109 s each on 4 vCPUs (AMD EPYC).", "CCSD(T) in a triple-zeta basis, and MP2 in a quadruple-zeta one, in the DFT code (3 atoms): 17 s on 8 vCPUs (AMD EPYC).", "CCSD(T) in a triple-zeta basis, and MP2 in a quadruple-zeta one, in the DFT code (15 atoms): 133 s on 16 vCPUs (AMD EPYC).", "PBE0-D3(BJ) single points of the two unrelaxed fragments, in the DFT code (15 atoms): 9 s on 4 vCPUs (AMD EPYC)."]}